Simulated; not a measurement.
{"formula": "Ba2Ag3GaSn4", "space_group": "P-4m2", "property": "phonon-limited electrical resistivity", "method": {"name": "An attempt at harmonic phonons and their coupling to the electrons by linear response in PBEsol, with spin–orbit coupling", "program": "dft", "known_error": "In our tests on 16 heavy metals it gave 0.6 to 1.3 times the measured resistivities, and typically 0.85 times."}, "notes": ["The second relaxation has no spin–orbit coupling.", "It's in PBEsol since we don't run r²SCAN's linear response with spin–orbit coupling."], "values": {"resistivity_300K_microohm_cm": null}, "structure": {"cell": {"a": 4.75, "c": 11.842}, "sites": [["Ba", "2g", 0, 0.5, 0.2435], ["Ag", "1a", 0, 0, 0], ["Ag", "2g", 0, 0.5, 0.6363], ["Ga", "1b", 0.5, 0.5, 0], ["Sn", "1c", 0.5, 0.5, 0.5], ["Sn", "1d", 0, 0, 0.5], ["Sn", "2g", 0, 0.5, 0.8704]], "relaxed_in": "r²SCAN", "starting_structure": "a calculated one from the Alexandria database"}, "ground_state": {"method": "r²SCAN", "program": "dft", "energy_above_hull_meV_per_atom": 8, "magnetic_order": "none"}, "notes_on_the_results": {"notes": ["No value is given. In PBEsol it has an imaginary harmonic phonon, of 3.0i meV at Γ. The crystal may distort, or be held by its atoms' own motion, or the functional may be wrong. A mode this small can also come from too few k-points. Over the two modes of that frequency, Sn has 48% of the atoms' mean square displacement, Ag 26% and Ga 22%. That displacement is 100% in the plane of a and b. Of the mean square motion between Sn and its nearest neighbours (Ag and Ga), nearly all is across the bonds. For the linear response, the crystal was first relaxed again in PBEsol, where its volume is 3.6% smaller."]}, "run_times": {"this_property": ["PBEsol single point, 2 runs (10 atoms): 5 s (32 k-points) and 24 s (384 k-points) on 4 vCPUs (Intel Xeon).", "PBEsol relaxation (10 atoms, 144 k-points, 5 steps): 17 s on 4 vCPUs (Intel Xeon).", "PBEsol+SOC DFPT electron–phonon coupling with its ground state, Boltzmann resistivity and Eliashberg equations, stopped early after an imaginary phonon (10 atoms, 243 k-points, 9-point q-mesh): 42 min on 60 vCPUs (Intel Xeon).", "Together these used 42 vCPU-hours."]}}